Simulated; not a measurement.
{"formula": "C16H20N2O2", "space_group": "P2_1", "property": "electric field gradients and quadrupole couplings", "method": {"name": "r²SCAN+rVV10", "program": "dft", "known_error": "In our tests on 74 crystals, 83 quadrupole couplings of various elements lay typically 10% from the measured ones, and within 25% four times in five, though small ones can be far off."}, "notes": ["The gradients are for atoms at rest. Vzz is the tensor's principal value of largest size. A coupling is the size of eQVzz/h, for the isotope's tabulated quadrupole moment Q (Stone, IAEA, INDC(NDS)-0833, 2021). A site's number counts its element's sites in the structure's order.", "Our tests had no ²H, and no ¹⁴N in a molecule. Where water or a CH₃, NH₃ or NH₄ group turns, a measured coupling is an average, and can be far smaller.", "The remaining notes are on the crystal's structure and ground state.", "In a crystal of molecules, the gap in r²SCAN+rVV10 was typically 35 to 45% narrower than by G₀W₀ in our tests."], "caution": "Some of these results are doubtful; see the notes after them.", "structure": {"cell": {"a": 5.93, "b": 8.041, "c": 14.474, "beta": 100.14}, "sites": [["C", "2a", 0.0313, -0.0039, 0.0459], ["C", "2a", -0.0173, 0.9707, 0.7144], ["C", "2a", -0.0034, 0.4042, 0.8755], ["C", "2a", 0.0042, 0.1294, 0.5185], ["C", "2a", 0.0072, 0.8018, 0.7628], ["C", "2a", 0.1422, 0.5, 0.0326], ["C", "2a", 0.2007, 0.3184, 0.8758], ["C", "2a", 0.2161, 0.0953, 0.592], ["C", "2a", 0.2419, 0.7335, 0.7499], ["C", "2a", 0.3191, 0.2567, 0.6356], ["C", "2a", 0.3466, 0.4132, 0.0339], ["C", "2a", 0.3746, 0.3239, 0.9539], ["C", "2a", 0.3949, 0.9888, 0.5527], ["C", "2a", 0.4252, 0.7389, 0.8382], ["C", "2a", 0.4377, 0.835, 0.6134], ["C", "2a", 0.4697, 0.9133, 0.8799], ["H", "2a", -0.0089, 0.813, 0.8365], ["H", "2a", 0.075, 0.5138, 0.5104], ["H", "2a", 0.0575, 0.2005, 0.4617], ["H", "2a", 0.1216, 0.7004, 0.4512], ["H", "2a", 0.1342, 0.2252, 0.2727], ["H", "2a", 0.1394, 0.8971, 0.1853], ["H", "2a", 0.1193, 0.5713, 0.094], ["H", "2a", 0.1885, 0.0645, 0.0448], ["H", "2a", 0.1916, 0.3256, 0.6661], ["H", "2a", 0.2233, 0.2458, 0.8151], ["H", "2a", 0.2301, 0.6071, 0.7219], ["H", "2a", 0.3108, 0.9628, 0.8979], ["H", "2a", 0.3344, 0.9529, 0.4799], ["H", "2a", 0.3722, 0.3329, 0.5808], ["H", "2a", 0.3702, 0.655, 0.8895], ["H", "2a", 0.4161, 0.1879, 0.1788], ["H", "2a", 0.4693, 0.2321, 0.6892], ["H", "2a", 0.4447, 0.5556, 0.4452], ["H", "2a", 0.4784, 0.4961, 0.1726], ["H", "2a", 0.4666, 0.7571, 0.0469], ["O", "2a", 0.1663, 0.5757, 0.283], ["O", "2a", 0.4275, 0.2211, 0.3929], ["N", "2a", 0.1581, 0.9843, 0.6666], ["N", "2a", 0.2985, 0.8441, 0.6769]], "relaxed_in": "r²SCAN+rVV10", "starting_structure": "a measured one from the Crystallography Open Database"}, "values": {"sites": {"C1": {"Vzz_1e21_V_per_m2": 3.11, "asymmetry": 0.11}, "C2": {"Vzz_1e21_V_per_m2": 2.83, "asymmetry": 0.86}, "C3": {"Vzz_1e21_V_per_m2": 2.85, "asymmetry": 0.17}, "C4": {"Vzz_1e21_V_per_m2": 0.9, "asymmetry": 0.23}, "C5": {"Vzz_1e21_V_per_m2": 1.17, "asymmetry": 0.83}, "C6": {"Vzz_1e21_V_per_m2": 2.9, "asymmetry": 0.11}, "C7": {"Vzz_1e21_V_per_m2": 3.06, "asymmetry": 0.11}, "C8": {"Vzz_1e21_V_per_m2": 3.64, "asymmetry": 0.12}, "C9": {"Vzz_1e21_V_per_m2": 3.46, "asymmetry": 0.23}, "C10": {"Vzz_1e21_V_per_m2": 0.9, "asymmetry": 0.35}, "C11": {"Vzz_1e21_V_per_m2": 2.99, "asymmetry": 0.31}, "C12": {"Vzz_1e21_V_per_m2": 2.78, "asymmetry": 0.15}, "C13": {"Vzz_1e21_V_per_m2": 1.09, "asymmetry": 0.71}, "C14": {"Vzz_1e21_V_per_m2": -0.8, "asymmetry": 0.98}, "C15": {"Vzz_1e21_V_per_m2": 2.85, "asymmetry": 0.85}, "C16": {"Vzz_1e21_V_per_m2": -0.76, "asymmetry": 0.65}, "H1": {"Vzz_1e21_V_per_m2": 2.75, "asymmetry": 0.03, "isotope": "2H", "quadrupole_coupling_size_MHz": 0.19, "highest_NQR_line_MHz": 0.144}, "H2": {"Vzz_1e21_V_per_m2": 2.8, "asymmetry": 0.03, "isotope": "2H", "quadrupole_coupling_size_MHz": 0.194, "highest_NQR_line_MHz": 0.147}, "H3": {"Vzz_1e21_V_per_m2": 2.75, "asymmetry": 0.02, "isotope": "2H", "quadrupole_coupling_size_MHz": 0.19, "highest_NQR_line_MHz": 0.143}, "H4": {"Vzz_1e21_V_per_m2": 2.8, "asymmetry": 0.03, "isotope": "2H", "quadrupole_coupling_size_MHz": 0.194, "highest_NQR_line_MHz": 0.147}, "H5": {"Vzz_1e21_V_per_m2": 2.63, "asymmetry": 0.03, "isotope": "2H", "quadrupole_coupling_size_MHz": 0.181, "highest_NQR_line_MHz": 0.138}, "H6": {"Vzz_1e21_V_per_m2": 2.87, "asymmetry": 0.06, "isotope": "2H", "quadrupole_coupling_size_MHz": 0.199, "highest_NQR_line_MHz": 0.152}, "H7": {"Vzz_1e21_V_per_m2": 2.79, "asymmetry": 0.06, "isotope": "2H", "quadrupole_coupling_size_MHz": 0.193, "highest_NQR_line_MHz": 0.147}, "H8": {"Vzz_1e21_V_per_m2": 2.87, "asymmetry": 0.06, "isotope": "2H", "quadrupole_coupling_size_MHz": 0.198, "highest_NQR_line_MHz": 0.151}, "H9": {"Vzz_1e21_V_per_m2": 2.8, "asymmetry": 0.02, "isotope": "2H", "quadrupole_coupling_size_MHz": 0.193, "highest_NQR_line_MHz": 0.146}, "H10": {"Vzz_1e21_V_per_m2": 2.91, "asymmetry": 0.05, "isotope": "2H", "quadrupole_coupling_size_MHz": 0.201, "highest_NQR_line_MHz": 0.153}, "H11": {"Vzz_1e21_V_per_m2": 2.7, "asymmetry": 0.03, "isotope": "2H", "quadrupole_coupling_size_MHz": 0.187, "highest_NQR_line_MHz": 0.142}, "H12": {"Vzz_1e21_V_per_m2": 2.71, "asymmetry": 0.03, "isotope": "2H", "quadrupole_coupling_size_MHz": 0.187, "highest_NQR_line_MHz": 0.142}, "H13": {"Vzz_1e21_V_per_m2": 2.77, "asymmetry": 0.05, "isotope": "2H", "quadrupole_coupling_size_MHz": 0.191, "highest_NQR_line_MHz": 0.146}, "H14": {"Vzz_1e21_V_per_m2": 2.8, "asymmetry": 0.01, "isotope": "2H", "quadrupole_coupling_size_MHz": 0.194, "highest_NQR_line_MHz": 0.146}, "H15": {"Vzz_1e21_V_per_m2": 2.69, "asymmetry": 0.03, "isotope": "2H", "quadrupole_coupling_size_MHz": 0.186, "highest_NQR_line_MHz": 0.141}, "H16": {"Vzz_1e21_V_per_m2": 2.74, "asymmetry": 0.03, "isotope": "2H", "quadrupole_coupling_size_MHz": 0.189, "highest_NQR_line_MHz": 0.143}, "H17": {"Vzz_1e21_V_per_m2": 2.73, "asymmetry": 0.03, "isotope": "2H", "quadrupole_coupling_size_MHz": 0.189, "highest_NQR_line_MHz": 0.143}, "H18": {"Vzz_1e21_V_per_m2": 2.8, "asymmetry": 0.06, "isotope": "2H", "quadrupole_coupling_size_MHz": 0.193, "highest_NQR_line_MHz": 0.148}, "H19": {"Vzz_1e21_V_per_m2": 2.65, "asymmetry": 0.04, "isotope": "2H", "quadrupole_coupling_size_MHz": 0.183, "highest_NQR_line_MHz": 0.139}, "H20": {"Vzz_1e21_V_per_m2": 2.83, "asymmetry": 0.07, "isotope": "2H", "quadrupole_coupling_size_MHz": 0.196, "highest_NQR_line_MHz": 0.15}, "O1": {"Vzz_1e21_V_per_m2": -13.8, "asymmetry": 0.41, "isotope": "17O", "quadrupole_coupling_size_MHz": 8.57, "highest_NQR_line_MHz": 2.49}, "O2": {"Vzz_1e21_V_per_m2": -13.4, "asymmetry": 0.46, "isotope": "17O", "quadrupole_coupling_size_MHz": 8.3, "highest_NQR_line_MHz": 2.39}, "N1": {"Vzz_1e21_V_per_m2": -10.7, "asymmetry": 0.61, "Vzz_axis": "at 85° to its shortest bond (to C)", "isotope": "14N", "quadrupole_coupling_size_MHz": 5.3, "highest_NQR_line_MHz": 4.78}, "N2": {"Vzz_1e21_V_per_m2": -10.7, "asymmetry": 0.61, "Vzz_axis": "at 88° to its shortest bond (to C)", "isotope": "14N", "quadrupole_coupling_size_MHz": 5.31, "highest_NQR_line_MHz": 4.8}}}, "ground_state": {"method": "r²SCAN+rVV10", "program": "dft", "energy_above_hull_meV_per_atom": 155, "magnetic_order": "none"}, "notes_on_the_results": {"notes": ["By Löwdin's projections, N1's p orbital along the axis of Vzz holds 1.59 electrons, and the two across it 1.12 each on average; N2's p orbital along the axis of Vzz holds 1.59 electrons, and the two across it 1.12 each on average. These counts move charge from anions to cations, so they compare only between sites with like neighbours, and to about 0.03 electron. In our tests such counts followed large changes of a gradient, but not always those of about 10%.", "Where the asymmetry is near 1, Vzz's sign and axis say little.", "The remaining notes are on the crystal's structure and ground state.", "Its volume ends 8% smaller than in the measured structure from which it began. The calculation leaves out thermal and zero-point expansion."]}, "run_times": {"this_property": ["r²SCAN+rVV10 single point with electric field gradients (80 atoms, 60 k-points): 70 s on 16 vCPUs (Intel Xeon).", "r²SCAN+rVV10 single point (80 atoms, 60 k-points): 79 s on 16 vCPUs (Intel Xeon).", "Together these used 40 vCPU-minutes."]}}